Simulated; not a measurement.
{"formula": "BaSr2CaPt", "space_group": "P4/mmm", "property": "electric field gradients and quadrupole couplings", "method": {"name": "r²SCAN", "program": "dft", "known_error": "These runs use the DFT code's usual PAW data, as the ground state did."}, "notes": ["The gradients are for atoms at rest. Vzz is the tensor's principal value of largest size. A coupling is the size of eQVzz/h, for the isotope's tabulated quadrupole moment Q (Stone, IAEA, INDC(NDS)-0833, 2021).", "Spin–orbit coupling is left out, which can move the gradients at and beside Pt. In our tests it moved some heavy elements' by next to nothing, and Bi's in Bi₂Se₃ by over half.", "We haven't compared a gradient at Pt with measurement, so the known error doesn't cover it.", "The gradients are those of the magnetic state, whose order, uneven filling of the orbitals or slight distortion can give a site a gradient or an asymmetry that the structure's symmetry forbids. Where it makes a site's atoms differ, the largest is given. An NQR line leaves out the hyperfine field of that order, which would split it."], "caution": "Some of these results are doubtful; see the notes after them.", "structure": {"cell": {"a": 6.074, "c": 5.804}, "sites": [["Ba", "1a", 0, 0, 0], ["Sr", "2e", 0, 0.5, 0.5], ["Ca", "1c", 0.5, 0.5, 0], ["Pt", "1d", 0.5, 0.5, 0.5]], "relaxed_in": "r²SCAN", "starting_structure": "a calculated one from the Alexandria database"}, "values": {"sites": {"Ba": {"Vzz_1e21_V_per_m2": null}, "Sr": {"Vzz_1e21_V_per_m2": -8.96, "asymmetry": 0.04, "isotope": "87Sr", "quadrupole_coupling_size_MHz": 66.1, "highest_NQR_line_MHz": 11.0}, "Ca": {"Vzz_1e21_V_per_m2": -4.46, "asymmetry": 0.0, "isotope": "43Ca", "quadrupole_coupling_size_MHz": 4.4, "highest_NQR_line_MHz": 0.943}, "Pt": {"Vzz_1e21_V_per_m2": -1.5, "asymmetry": 0.0, "Vzz_axis": "along c (towards a neighbouring Ca)"}}}, "ground_state": {"method": "r²SCAN", "program": "dft", "energy_above_hull_meV_per_atom": 55, "magnetic_order": "ferromagnetic", "kind_of_order_is_decided_in_this_method": false}, "notes_on_the_results": {"notes": ["In 10²¹ V/m², Vzz comes out as +0.15 (asymmetry 0.00) at Ba. That isn't given as a value, since it changes much with the k-points.", "At Pt, a coarser mesh of k-points changes the gradient by 20%.", "By Löwdin's projections in the DFT code, Pt's d orbitals hold 9.20 electrons, and dxy + dx²−y² − (dxz + dyz)/2 − dz² is +0.01, with z along the axis of Vzz. These counts move charge from anions to cations, so they compare only between sites with like neighbours, and to about 0.03 electron. A positive imbalance makes Vzz more positive, but uneven p orbitals, which aren't counted, often outweigh it.", "The gradient at Pt is what is left of large parts that cancel.", "At Sr and Ca, a coarser mesh of k-points may change the gradient by up to a quarter, or by 0.04 × 10²¹ V/m² where it is small.", "The remaining notes are on the crystal's structure and ground state.", "The magnetic order is undecided, since the lowest states are too close to rank with confidence. DFT often gives a metal weak moments that the real one lacks, so this one's may not be real."]}, "run_times": {"this_property": ["r²SCAN single point with electric field gradients (5 atoms, 1,800 k-points, spin-polarised): 3.2 min on 4 vCPUs (Intel Xeon).", "r²SCAN single point with electric field gradients on a coarser k-mesh as a check (5 atoms, 864 k-points, spin-polarised): 2.9 min on 4 vCPUs (Intel Xeon).", "r²SCAN single point, 2 runs (5 atoms, 384 k-points, spin-polarised): 81 to 84 s each on 4 vCPUs (Intel Xeon).", "Together these used 36 vCPU-minutes."]}}